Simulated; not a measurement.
{"formula": "HfMn4Ni15", "space_group": "P4/mmm", "property": "magnetic ground state among collinear orders", "method": {"name": "r²SCAN", "program": "dft", "known_error": "On metals of V to Ni other than oxides and halides in our tests, it told rightly whether a magnet has a net moment or is an antiferromagnet in 82 of 96, made strong magnets' net moments 14% too large on average, and gave moments to 13 of 22 that have no magnetic order. Its competing phases and elements may have used any of our builds. Put on one zero, their energies agreed within 0.13 meV per atom in nine of ten, but about one magnetic run in fifty ended in another state."}, "notes": ["The moments are spins alone, and a site's is that within a sphere whose radius is about 0.4 of its atom's shortest bond.", "A label such as Mn1 counts that element's sites, in the structure's order.", "The values with spin–orbit coupling rest on a further run, with no atom moved and the spins started along c. All the others leave it out.", "Moments that are too large can reverse the polarisation's sign, as they do in iron.", "In our tests r²SCAN made most magnetic metals' net moments too large, a few by over half. A weak moment can be several times too large, and even a large one may not be real."], "caution": "Some of these results are doubtful; see the notes after them.", "values": {"magnetic_order": "ferromagnetic", "kind_of_order_is_decided_in_this_method": false, "net_moment_μB_per_formula_unit": 22.18, "magnetisation_T": 1.13, "site_moments_μB": {"Hf": -0.08, "Mn1": 3.61, "Mn2": 3.54, "Ni2": 0.75, "Ni3": 0.66, "Ni4": 0.76, "Ni5": 0.37, "Ni6": 0.76}, "spin_polarisation_at_fermi_level_percent": -38, "with_spin_orbit": {"sizes_of_spin_moments_μB": {"Mn": 3.58, "Ni": {"from": 0.02, "to": 0.77}}, "net_spin_moment_μB_per_formula_unit": 22.28}, "without_it_on_the_same_k_points": {"sizes_of_spin_moments_μB": {"Mn": 3.58, "Ni": {"from": 0.02, "to": 0.77}}, "net_spin_moment_μB_per_formula_unit": 22.3}, "list_of_orders": [{"order": "parallel spins", "energy_meV_per_magnetic_atom": 0}, {"order": "spins opposed in none of the Mn1–Mn2 pairs at 3.49 Å, none of the Mn2–Mn2 pairs at 3.50 Å, none of the Mn1–Mn1 pairs at 3.59 Å and all at 7.35 Å", "energy_meV_per_magnetic_atom": 2.0}, {"order": "spins opposed in none of the Mn1–Mn2 pairs at 3.49 Å, all of the Mn2–Mn2 pairs at 3.50 Å, none of the Mn1–Mn1 pairs at 3.59 Å and none at 7.35 Å", "energy_meV_per_magnetic_atom": 32}, {"order": "spins opposed in all of the Mn1–Mn2 pairs at 3.49 Å, none of the Mn2–Mn2 pairs at 3.50 Å, none of the Mn1–Mn1 pairs at 3.59 Å and none at 7.35 Å", "energy_meV_per_magnetic_atom": 60}]}, "structure": {"cell": {"a": 3.59, "c": 17.815}, "sites": [["Hf", "1a", 0, 0, 0], ["Mn", "2g", 0, 0, 0.2062], ["Mn", "2g", 0, 0, 0.4019], ["Ni", "1c", 0.5, 0.5, 0], ["Ni", "2e", 0, 0.5, 0.5], ["Ni", "2h", 0.5, 0.5, 0.2044], ["Ni", "2h", 0.5, 0.5, 0.4017], ["Ni", "4i", 0, 0.5, 0.1068], ["Ni", "4i", 0, 0.5, 0.3036]], "relaxed_in": "r²SCAN", "starting_structure": "a calculated one from the Alexandria database"}, "ground_state": {"method": "r²SCAN", "program": "dft", "energy_above_hull_meV_per_atom": 19}, "notes_on_the_results": {"notes": ["By their coarse meshes of k-points, the list's energies can be several meV off.", "The polarisation is averaged over about 0.1 eV, and is negative since it favours the minority spin.", "The magnetic order is undecided, since the lowest states are too close to rank with confidence. One of them has opposed spins and no net moment, and the values are for another.", "This is the lowest state found from 26 collinear starts. The list's distances and energies, per magnetic atom, are from rougher runs with fewer k-points, on the structure relaxed from parallel spins. With the full k-points, and relaxed only where that promised a gain, the best other state lies 2.6 meV per magnetic atom higher. The list leaves out further states, from +34 up. The atoms that count as magnetic here are all of the Mn and 2/3 of the Ni."]}}